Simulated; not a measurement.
{"series": "Core levels after adsorption of the C2 hydrocarbons on bare Cu(111)", "what_changes": "the order of the C–C bond", "about": "These values are gathered from the members' own records, and the series may have further members that aren't given here. A pair of members is compared in the methods that have both. The methods disagree on it if two put it in opposite orders, each by more than any stated margin, and it's otherwise too close to tell if one is within that margin. Signs are counted likewise. A percentage is null where the mean size is within the margin. Agreement between methods doesn't show that they're right.", "quantities": [{"quantity": "C 1s binding energy from the Fermi level, in eV", "methods_and_checks": ["Plane-wave PAW DFT in VASP 6.6.1, as the difference of total energies with and without a core hole, corrected on a surface for the hole's periodic images. Each functional takes the same structure, which r²SCAN+rVV10 in our DFT code relaxed, mostly from a learned potential's proposal. Each element's binding energies are tied to one measured line, so the functionals' agreement on their size shows little, and it's their changes between members that test them. The runs have a frozen core, and on our test molecules r²SCAN's 2p shifts of Al, Si, P and S were on average 6 to 7% larger than all-electron PySCF's, by up to 0.6 eV, and some metals' were off by as large a share or more. A small shift whose initial- and final-state parts nearly cancel can be off by a larger one. A member with unlike atoms of an element gives the sort that its note names. Unless the quantity names an element, that atom can be of another element from one member to the next, as the one that binds comes first. Outside metals each face has its own zero, its vacuum level, so a change of binding energy between faces includes that of their potentials, and spectra wouldn't show it as it stands. Members can differ in their site and coverage, and their own records have the known errors."], "members": [{"member": "C2H4", "note": "1s of C in C2H4, bonded to 2 H and C, and to Cu of the surface", "r²SCAN": 284.0, "RPBE": 283.99, "PBEsol": 284.04}, {"member": "C2H2", "note": "1s of C in C2H2, bonded to H and C, and to 3 Cu of the surface", "r²SCAN": 283.55, "RPBE": 283.64, "PBEsol": 283.8}], "agreement": {"margin": 0.1, "all methods": {"on_each_member's_sign": {"agree": 2, "disagree": 0}, "on_each_pair's_order": {"agree": 1, "disagree": 0}}, "RPBE against r²SCAN": {"on_each_member's_sign": {"agree": 2, "disagree": 0}, "on_each_pair's_order": {"agree": 1, "disagree": 0}, "mean_difference": 0.04, "mean_absolute_difference_as_percent_of_the_mean_size": 0.0, "mean_absolute_difference_in_changes_between_members_as_percent_of_their_mean_size": 22.2}, "PBEsol against r²SCAN": {"on_each_member's_sign": {"agree": 2, "disagree": 0}, "on_each_pair's_order": {"agree": 1, "disagree": 0}, "mean_difference": 0.145, "mean_absolute_difference_as_percent_of_the_mean_size": 0.1, "mean_absolute_difference_in_changes_between_members_as_percent_of_their_mean_size": 46.7}}}, {"quantity": "shift of the named atom's line from the free molecule's, in eV", "methods_and_checks": ["Plane-wave PAW DFT in VASP 6.6.1, as the difference of total energies with and without a core hole, corrected on a surface for the hole's periodic images. Each functional takes the same structure, which r²SCAN+rVV10 in our DFT code relaxed, mostly from a learned potential's proposal. Each element's binding energies are tied to one measured line, so the functionals' agreement on their size shows little, and it's their changes between members that test them. The runs have a frozen core, and on our test molecules r²SCAN's 2p shifts of Al, Si, P and S were on average 6 to 7% larger than all-electron PySCF's, by up to 0.6 eV, and some metals' were off by as large a share or more. A small shift whose initial- and final-state parts nearly cancel can be off by a larger one. A member with unlike atoms of an element gives the sort that its note names. Unless the quantity names an element, that atom can be of another element from one member to the next, as the one that binds comes first. Outside metals each face has its own zero, its vacuum level, so a change of binding energy between faces includes that of their potentials, and spectra wouldn't show it as it stands. Members can differ in their site and coverage, and their own records have the known errors."], "members": [{"member": "C2H4", "note": "1s of C in C2H4, bonded to 2 H and C, and to Cu of the surface; counted from free C2H4's C bonded to 2 H and C", "r²SCAN": -1.98, "RPBE": -2.21, "PBEsol": -1.97}, {"member": "C2H2", "note": "1s of C in C2H2, bonded to H and C, and to 3 Cu of the surface; counted from free C2H2's C bonded to H and C", "r²SCAN": -2.95, "RPBE": -3.05, "PBEsol": -2.74}], "agreement": {"margin": 0.1, "all methods": {"on_each_member's_sign": {"agree": 2, "disagree": 0}, "on_each_pair's_order": {"agree": 1, "disagree": 0}}, "RPBE against r²SCAN": {"on_each_member's_sign": {"agree": 2, "disagree": 0}, "on_each_pair's_order": {"agree": 1, "disagree": 0}, "mean_difference": -0.165, "mean_absolute_difference_as_percent_of_the_mean_size": 6.7, "mean_absolute_difference_in_changes_between_members_as_percent_of_their_mean_size": 13.4}, "PBEsol against r²SCAN": {"on_each_member's_sign": {"agree": 2, "disagree": 0}, "on_each_pair's_order": {"agree": 1, "disagree": 0}, "mean_difference": 0.11, "mean_absolute_difference_as_percent_of_the_mean_size": 4.5, "mean_absolute_difference_in_changes_between_members_as_percent_of_their_mean_size": 20.6}}}, {"quantity": "shift from the substrate's own line, of a surface atom that the species has changed, in eV", "methods_and_checks": ["Plane-wave PAW DFT in VASP 6.6.1, as the difference of total energies with and without a core hole, corrected on a surface for the hole's periodic images. Each functional takes the same structure, which r²SCAN+rVV10 in our DFT code relaxed, mostly from a learned potential's proposal. Each element's binding energies are tied to one measured line, so the functionals' agreement on their size shows little, and it's their changes between members that test them. The runs have a frozen core, and on our test molecules r²SCAN's 2p shifts of Al, Si, P and S were on average 6 to 7% larger than all-electron PySCF's, by up to 0.6 eV, and some metals' were off by as large a share or more. A small shift whose initial- and final-state parts nearly cancel can be off by a larger one. A member with unlike atoms of an element gives the sort that its note names. Unless the quantity names an element, that atom can be of another element from one member to the next, as the one that binds comes first. Outside metals each face has its own zero, its vacuum level, so a change of binding energy between faces includes that of their potentials, and spectra wouldn't show it as it stands. Members can differ in their site and coverage, and their own records have the known errors."], "members": [{"member": "C2H4", "note": "2p3/2 of surface Cu bonded to 9 Cu, and to 2 C of the species", "r²SCAN": 0.21, "RPBE": 0.2, "PBEsol": 0.2}, {"member": "C2H2", "note": "2p3/2 of surface Cu bonded to 9 Cu, and to C of the species", "r²SCAN": -0.06, "RPBE": -0.04, "PBEsol": -0.03}], "agreement": {"margin": 0.1, "all methods": {"on_each_member's_sign": {"agree": 1, "disagree": 0, "too_close_to_tell": 1}, "on_each_pair's_order": {"agree": 1, "disagree": 0}}, "RPBE against r²SCAN": {"on_each_member's_sign": {"agree": 1, "disagree": 0, "too_close_to_tell": 1}, "on_each_pair's_order": {"agree": 1, "disagree": 0}, "mean_difference": 0.005, "mean_absolute_difference_as_percent_of_the_mean_size": 11.1, "mean_absolute_difference_in_changes_between_members_as_percent_of_their_mean_size": 11.1}, "PBEsol against r²SCAN": {"on_each_member's_sign": {"agree": 1, "disagree": 0, "too_close_to_tell": 1}, "on_each_pair's_order": {"agree": 1, "disagree": 0}, "mean_difference": 0.01, "mean_absolute_difference_as_percent_of_the_mean_size": 14.8, "mean_absolute_difference_in_changes_between_members_as_percent_of_their_mean_size": 14.8}}}]}